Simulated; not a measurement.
{"formula": "CuZrF6", "space_group": "P-1", "property": "orbital make-up of the electronic states", "method": {"name": "r²SCAN, with Löwdin's projections of the states", "program": "our DFT code", "known_error": "In our tests on 61 crystals, our DFT code and VASP agreed within 0.05 eV on a centre and 1 point on a share nine times in ten, but another choice of orbitals often changes a share by 10 to 60% of itself, and typically moves a centre by 0.1 eV, or by 0.3 for an early metal's d and 0.7 for a metal's p."}, "notes": ["Our DFT code projects the states on free atoms' orbitals, made orthogonal by Löwdin's method, and our own script averages over energy, so counts and shares are approximate.", "A shell's centre is the mean energy of the middle 80% of its filled states, over all its element's atoms, and its marks are the means around their 10% and 90% points. Its count includes its share of the bonds, so a formally empty shell has one too.", "What a shell has below the lowest energy that is counted, as in the 2s bands of N, O and F, is left out, so its count can be short.", "Energies are from the valence-band top, and states are counted down to −12 eV. A shell may have gaps between its marks, so its centre is a mean and needn't be a level. Weight in a distant band can pull a mark far out, and the centre too.", "The shares of the highest filled and the lowest empty state are means over any states that are degenerate with them. Those within 0.3 eV can differ, since a flatter band nearby can outweigh that state.", "The rest of the states lies in shells that aren't named, such as most elements' outer s, or in no orbital, as between the atoms. Most metals' empty p shells aren't projected on, so their neighbours' counts and shares take in part of that weight.", "The remaining notes are on the crystal's structure and ground state.", "r²SCAN can choose the wrong magnetic order, or give one to a crystal that really has none."], "caution": "The crystal's structure or ground state is in some doubt; see the notes after the results.", "values": {"filled_shells": {"Cu 3d": {"electrons_per_atom": 9.1, "centre_eV": -2.1, "lower_mark_eV": -5.3, "upper_mark_eV": -0.6}, "Zr 4d": {"electrons_per_atom": 1.5, "centre_eV": -5.07, "lower_mark_eV": -6.6, "upper_mark_eV": -3.2}, "F 2p": {"electrons_per_atom": 5.6, "centre_eV": -4.18, "lower_mark_eV": -5.9, "upper_mark_eV": -2.8}}, "shares_within_0.3_eV_of_the_valence_band_top_percent": {"Cu 3d": 79, "F 2p": 17, "Zr 4d": 1, "the rest": 3}, "shares_within_0.3_eV_of_the_conduction_band_bottom_percent": {"Cu 3d": 78, "F 2p": 16, "Zr 4d": 2, "the rest": 4}, "shares_of_the_highest_filled_state_percent": {"Cu 3d": 78, "F 2p": 19, "the rest": 3}, "shares_of_the_lowest_empty_state_percent": {"Cu 3d": 78, "F 2p": 15, "Zr 4d": 3, "the rest": 4}}, "structure": {"cell": {"a": 5.218, "b": 5.287, "c": 5.51, "alpha": 62.32, "beta": 89.77, "gamma": 62.03}, "sites": [["Cu", "1a", 0, 0, 0], ["Zr", "1f", 0.5, 0, 0.5], ["F", "2i", 0.1414, 0.1042, 0.2429], ["F", "2i", 0.2386, 0.1133, 0.7524], ["F", "2i", 0.3823, 0.4767, 0.2623]], "relaxed_in": "r²SCAN", "starting_structure": "a calculated one from the Materials Project"}, "ground_state": {"method": "r²SCAN", "program": "our DFT code", "energy_above_hull_meV_per_atom": 44, "magnetic_order": "antiferromagnetic"}, "notes_on_the_results": {"notes": ["The remaining notes are on the crystal's structure and ground state.", "The crystal's relaxation began in space group R-3 with 8 atoms in the primitive cell, and didn't keep that symmetry.", "Without a U, the gap in r²SCAN of a compound with moments on an open d shell can be several times too narrow."]}, "run_times": {"this_property": ["Our DFT code, r²SCAN single point with density of states (16 atoms, 108 k-points, 936-point k-mesh for the density of states, spin-polarised): 32 s on 16 vCPUs (AMD EPYC)."]}}